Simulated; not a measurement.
{"formula": "C6H8K2O8", "space_group": "P2_1/c", "property": "Bader charges", "method": {"name": "r²SCAN+rVV10, with Bader's analysis of the density", "program": "our DFT code", "known_error": "In our tests on over 100 crystals, our DFT code's and VASP's mean charges of an element differed by 0.01 e in the median, and by about 0.3 e at most, in perchlorates, where our DFT code's match a calculation with all the electrons."}, "notes": ["Sites are numbered by element in the order of the structure's list, and are given only where an element's atoms differ by 0.05 e or more.", "A Bader charge is not an oxidation state: in a salt it's usually smaller, and in an alloy it also counts how the atoms share the space.", "Our own script averages the atoms' charges, and gives any maximum of the density on a bond between two like atoms of a non-metal or metalloid to those atoms.", "The remaining notes are on the crystal's structure and ground state.", "The gap in r²SCAN+rVV10 is typically 20 to 30% too narrow, by our tests."], "values": {"mean_charges_e": {"K": 0.89, "H": 0.34, "C": 0.93, "O": -1.26}, "charges_of_unlike_sites_e": {"H1": 0.64, "H2": 0.03, "H3": 0.05, "H4": 0.62, "C1": 1.72, "C2": 0.53, "C3": 0.55, "O1": -1.3, "O2": -1.22, "O3": -1.21, "O4": -1.29}, "mean_basin_volumes_Å3": {"K": 19.2, "H": 3.7, "C": 5.4, "O": 15.5}}, "structure": {"cell": {"a": 4.898, "b": 7.067, "c": 13.028, "beta": 95.1}, "sites": [["K", "4e", 0.0421, 0.1991, 0.1828], ["H", "4e", 0.0856, 0.1928, 0.9294], ["H", "4e", 0.2553, 0.5301, 0.0622], ["H", "4e", 0.3678, 0.6804, 0.4767], ["H", "4e", 0.4529, 0.5245, 0.8054], ["C", "4e", 0.4369, 0.6411, 0.6374], ["C", "4e", 0.4709, 0.5525, 0.0487], ["C", "4e", 0.4856, 0.2333, 0.9619], ["O", "4e", 0.1944, 0.6666, 0.659], ["O", "4e", 0.2225, 0.1873, 0.9896], ["O", "4e", 0.3519, 0.52, 0.8679], ["O", "4e", 0.3861, 0.0497, 0.8061]], "relaxed_in": "r²SCAN+rVV10", "starting_structure": "a measured one from the Crystallography Open Database"}, "ground_state": {"method": "r²SCAN+rVV10", "program": "our DFT code", "energy_above_hull_meV_per_atom": 140, "magnetic_order": "none"}, "run_times": {"this_property": ["Our DFT code, r²SCAN+rVV10 single point with Bader charges (48 atoms, 96 k-points): 25 s on 16 vCPUs (AMD EPYC)."]}}